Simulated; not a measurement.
{"formula": "InGaS3", "space_group": "P6_1", "property": "relaxed structure and formation energy", "method": {"name": "r²SCAN", "program": "dft", "known_error": "On compounds other than oxides and halides in our tests, it missed measured formation enthalpies by 0.06 eV per atom and volumes by 1.6% on average. Its competing phases and elements may have used any of our builds. Put on one zero, their energies agreed within 0.13 meV per atom in nine of ten, but about one magnetic run in fifty ended in another state."}, "notes": ["A learned potential took the relaxation's first steps, and DFT finished it. No distortion of lower symmetry was looked for, except any that an order of spins or orbitals brings, so the crystal may be unstable against one.", "The hull is built from a list of measured and predicted phases of these elements, in the same method. Most of those were relaxed by a learned potential and then loosely by DFT, which in a few left the potential's cell as it was.", "A label such as S1 counts that element's sites, in the structure's order.", "The relaxed crystal is itself among the listed phases, one from the Materials Project.", "The gap in r²SCAN is typically 20 to 30% too narrow, by our tests."], "values": {"formation_energy_eV_per_atom": -0.799, "energy_above_hull_meV_per_atom": 0, "cohesive_energy_eV_per_atom": 3.62, "band_gap_eV": 2.62, "gap_is_direct": false, "least_direct_gap_eV": 2.64, "density_g_per_cm3": 3.89, "volume_Å3_per_atom": 23.94, "magnetic_order": "none", "dimensions_of_bonding": 3, "is_polar": true, "nearest_neighbours_Å": {"Ga–S": 2.25, "In–S": 2.5}, "neighbours": {"In": "5 S at 2.50 to 2.70 Å [InS₅ trigonal bipyramid]", "Ga": "4 S at 2.25 to 2.32 Å [GaS₄ tetrahedron, angles 99 to 117°]", "S1": "2 Ga at 2.30 and 2.32 Å (108° apart) and 1 In at 2.55 Å", "S2": "1 Ga at 2.25 Å and 2 In at 2.51 and 2.68 Å", "S3": "1 Ga at 2.27 Å and 2 In at 2.50 and 2.70 Å"}, "shortest_distances_of_other_pairs_Å": {"In–Ga": 3.43, "Ga–Ga": 3.73, "In–In": 3.75}, "lowest_mixture_of_other_formulas": [{"formula": "Ga2S3", "space_group": "Cc", "share_of_atoms": 0.5, "formation_energy_eV_per_atom": -0.813, "structure_is_from": "the Materials Project"}, {"formula": "In2S3", "space_group": "I4_1/amd", "share_of_atoms": 0.5, "formation_energy_eV_per_atom": -0.767, "structure_is_from": "the Materials Project"}], "energy_above_that_mixture_meV_per_atom": -9}, "measured": ["Measured: band gap 2.73 eV (imaging spectroscopic ellipsometry)."], "structure": {"cell": {"a": 6.777, "c": 18.056}, "sites": [["In", "6a", 0.003, 0.3323, 0], ["Ga", "6a", 0.0152, 0.3319, 0.6387], ["S", "6a", 0.0021, 0.7074, 0.011], ["S", "6a", 0.0295, 0.6596, 0.3523], ["S", "6a", 0.0399, 0.366, 0.1489]], "relaxed_in": "r²SCAN", "before_relaxation": {"source": "a calculated one from the Materials Cloud three-dimensional crystals database, as copied in the data set Massive Atomic Diversity", "space_group": "P6_1", "cell": {"a": 6.69, "c": 17.941}, "sites": [["In", "6a", 0.0042, 0.3334, 0], ["Ga", "6a", 0.0138, 0.3306, 0.6398], ["S", "6a", 0.0115, 0.716, 0.0115], ["S", "6a", 0.028, 0.6514, 0.3518], ["S", "6a", 0.0478, 0.3666, 0.1492]]}}, "notes_on_the_results": {"notes": ["Through its 5 S, In shares edges with 2 In and 1 Ga, and corners with 4 Ga. Through its 4 S, Ga shares an edge with 1 In, and corners with 4 In and 2 Ga (Ga–S–Ga 108°).", "The formation energy is relative to tetragonal In, α-Ga and orthorhombic S₈.", "Another structure of this formula, one from the Materials Project in space group Cmc2_1, lies 1 meV per atom above the crystal, which counts as a tie, and its volume is about 3% smaller.", "No moments survive from a start with parallel spins.", "The band gap is indirect, from a point near k = (0.06, 0.11, 0.33) to Γ. At their nearest, the two edges' k-points lie 0.20 Å⁻¹ apart. The least direct gap lies at Γ. Here k is in the reciprocal axes of the conventional cell."]}, "run_times": {"relaxation_and_ground_state": ["The learned potential PET-MAD, first guess at the structure, which DFT may not use (30 atoms): 11 s on 4 vCPUs (Intel Xeon).", "r²SCAN single point (30 atoms, 32 k-points, spin-polarised): 46 s on 4 vCPUs (Intel Xeon Platinum 8488C).", "r²SCAN single point (30 atoms, 72 k-points): 14 s on 16 vCPUs (AMD EPYC).", "r²SCAN relaxation (30 atoms, 32 k-points, 5 steps): 73 s on 4 vCPUs (Intel Xeon 6975P-C).", "r²SCAN single point with band energies (30 atoms, 32 k-points, bands at 31 k-points): 4 s on one H100 GPU.", "r²SCAN single point with band energies (30 atoms, 32 k-points, bands at 24 k-points): 2.4 min on 4 vCPUs (Intel Xeon Platinum 8259CL).", "Together these used 22 vCPU-minutes and 4 s of an H100."]}}